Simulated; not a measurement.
{"property": "hyperfine couplings of a paramagnetic defect, as ESR and ENDOR would see them", "host": "silicon", "formula": "Si", "defect": "an interstitial vanadium (V, which isn't a vacancy)", "symbol": "V_i", "charge": 0, "spin_S": "5/2", "method": "Every coupling is calculated by DFT, and not measured, in the plane-wave PAW program VASP 6.6.1 (a patched build), with the tensors as in Szász, Hornos, Marsman and Gali (Phys. Rev. B 88, 075202). Each is under its method's name: the screened hybrid HSE06; DD-PBE0, an unscreened hybrid with a share of 1/ε∞ = 0.089 of exact exchange (with ε∞ from HSE06 in our DFT code); the meta-GGA r²SCAN; or the GGA PBEsol. With less exact exchange a trapped carrier tends to spread further. The cell has 216 sites, on r²SCAN's lattice from our DFT code, with the Γ point alone, a cutoff of 400 eV and the PAW files Si_GW and V_pv. The starting structure and the spin came from an earlier search over sites, shapes and spins, in r²SCAN and HSE06 in our DFT code. HSE06 relaxed it at that spin, aiming at forces under 0.05 eV/Å. Each method was then made self-consistent at that one structure and spin, from HSE06's orbitals. To show the one k-point's error, which is probably smaller in the hybrids, PBEsol was also run on a 2×2×2 Monkhorst–Pack mesh. The contact term includes VASP's perturbative term for the core's polarisation at V, which VASP finds with a GGA's potential in every method. It leaves out the frozen core's polarisation at Si. No zero-field splitting is given, since this method can't give one for spins on heavier atoms or on separate anions. The calculation is scalar-relativistic, with no spin–orbit coupling, and so has no g shift and no orbital term. It has no vibrations either. Nuclear spins, moments and abundances are from EasySpin's table, after Stone (IAEA INDC(NDS)-0658 and 0650). For V the quadrupole moment is from Stone's later table (INDC(NDS)-0833).", "lab_check": "For transition-metal guests' own nuclei, the method missed its check against 28 measured couplings: HSE06's median error in a coupling's size was 39%, with 8 within 30%. DD-PBE0's was 39%, r²SCAN's 51% and PBEsol's 48%. Even the 16 d³ and d⁵ ions of V to Fe, which have little orbital moment, were all too small in size in HSE06, by 30 to 57%. The 5 d⁷ and d⁸ ions of Co, Ni and Cu, whose orbital term is left out, were all too large, by 15 to 216%. For nuclei other than transition-metal guests' own, the method passed its check against 73 measured couplings of 45 centres: HSE06's median error in a coupling's size was 7%, with 65 within 30%. DD-PBE0's was 7%, r²SCAN's 10% and PBEsol's 19%. HSE06's median error in 16 measured quadrupole couplings' sizes was 8%, and 58 of 71 centres had the point group of their source's model. Signs weren't checked, and many of the measured values were read from abstracts or from others' tables. Another 8 measured centres have no finished calculation.", "known_error": "In tests in HSE06 on a few centres, the largest coupling of the atom with the most spin changed by up to 7% in a cell twice as large (5 centres, in SiC, AlN, Si₃N₄ and HfO₂), by up to 3% with a higher cutoff and finer grids (9 centres), and by under 1% when relaxed further (10). In the first two of those tests, weaker couplings changed by up to 11% and 6%. All of those were at the Γ point. For five more centres in smaller cells of InGaZnO₄, In₂O₃ and ZnO, three of them at a mean-value point, the higher cutoff and finer grids changed none by over 4%. In narrower gaps the spin reaches further, and the errors are larger: for Se⁺ in Si, in PBEsol, 512 sites on a mesh changed the nearest Si's coupling by about 20%, and a weaker one by over a factor of two. Each PAW file was tested on a few small radicals or free ions, against all-electron X2C in PySCF in the same functional, with the coupling's operator by our own code. Each isotope below has VASP's error in a for the worst test with s-like spin, and for the worst with pure p or d spin, whose a comes from polarisation alone, where there was such a test. Those errors are percentages of the all-electron HSE06 value, and a positive one lies on the side away from zero. With p or d spin, much of r²SCAN's and PBEsol's difference from HSE06 in a is this error in the core's treatment, so b and the atoms' spins compare the functionals more fairly. The field gradients weren't tested in that way. Quadrupole couplings of B, Zn, Ga, Ge and In may be somewhat off. Searching 61 defects again, with three times the random moves, found a lower state at 7 of their 183 stable charges (4%).", "definitions": "Couplings are for H = S·A·I, with the state's whole spin S, and include the sign of the isotope's magnetic moment. The isotropic part a is the contact term. The axial part b is half of the dipolar principal value of largest size, so an axial tensor has a + 2b along its axis and a − b across it. At g = 2, 28.0 MHz splits a line by 1 mT. Vzz is the electric field gradient's principal value of largest size, and η is |Vxx − Vyy|/|Vzz|. In the methods other than HSE06, b and Vzz are from the principal values whose axes lie nearest to HSE06's. An atom's spin is the net spin, in electrons, of all the space that is nearer to it than to any other atom, so a vacancy's is shared among its neighbours. The parts by angular momentum are those within its PAW sphere, which misses much of a diffuse orbital and can take in some of a neighbour's. Places are in Å from the defect's middle. They and the axes are in the Cartesian frame of the primitive cell below. A small v is a vacancy.", "notes": ["Another state, with S = 1/2, was relaxed too, and in HSE06 lies 0.01 eV above this one, which is too close to tell which is the ground state.", "Spin lies in the d shell of V. Except in high-spin d⁵ and octahedral d³, the missing orbital term can change its couplings by up to a factor of three, or even their sign."], "structure_in_HSE06": {"in_words": "One V lies between the sites, with 10 Si at 2.49 to 2.73 Å.", "atoms_as_element_x_y_z_spin": ["V 0.00 0.00 0.00 2.94", "Si 1.43 -1.44 1.44 0.17", "Si 1.44 1.44 -1.44 0.17", "Si -1.44 -1.44 -1.43 0.17", "Si -1.44 1.43 1.44 0.17", "Si 0.00 -2.72 0.00 0.09", "Si 0.00 0.00 2.72 0.09", "Si -2.72 0.00 0.00 0.09", "Si 2.72 0.00 0.00 0.09", "Si 0.00 0.00 -2.73 0.09", "Si 0.00 2.73 0.00 0.09"]}, "spin_on_all_atoms_by_element": {"HSE06": {"Si": 2.06, "V": 2.94}, "DD-PBE0": {"Si": 2.36, "V": 2.64}, "r²SCAN": {"Si": 2.29, "V": 2.71}, "PBEsol": {"Si": 2.79, "V": 2.21}, "PBEsol on the mesh": {"Si": 2.55, "V": 2.45}}, "isotopes": {"⁵¹V": {"I": "7/2", "γ/2π_MHz/T": 11.213, "Q_barn": -0.052, "natural_abundance_percent": 99.75, "tests_on_radicals": {"with pure d spin": {"all_electron_a_in_HSE06_MHz": -278, "VASP's_error_percent": {"HSE06": 1, "PBEsol": 5}}}}, "²⁹Si": {"I": "1/2", "γ/2π_MHz/T": -8.465, "natural_abundance_percent": 4.6832, "tests_on_radicals": {"with s-like spin": {"all_electron_a_in_HSE06_MHz": -416, "VASP's_error_percent": {"HSE06": 1, "r²SCAN": -5, "PBEsol": 2}}, "with pure p spin": {"all_electron_a_in_HSE06_MHz": -145, "VASP's_error_percent": {"HSE06": 3, "r²SCAN": -15, "PBEsol": 8}}, "VASP's_error_in_b_in_HSE06_percent": -1}}}, "about_the_shells": "No symmetry was imposed on the runs. The approximate point group has those of the crystal's operations that keep the nearby atoms within 0.07 Å (0.2 Å in a flexible network, if its bonds match), and the main spins and their couplings within 15%, in HSE06 or on a mesh if one was run. Spins and tensors are averaged over it, since the supercell and its k-point often have less symmetry than the defect. Where they split like nuclei by more than that, the group found is too low. A shell is the nuclei of one element that lie about as far from the defect's middle and whose principal values match within about 5% of the largest, by symmetry or by chance. Its values are their mean, and its place, neighbours and axis are those of one of them. Only the defect's own atoms, those with the most spin and the most strongly coupled are given, and none that lies nearly as close to the defect's image in the next cell. The values are for one frozen structure, whose spin can be gathered on fewer atoms than ESR finds. A real centre that hops or tunnels between like distortions shows their average, and one on another of the host's sites may differ.", "approximate_point_group": "Td", "shells": [{"nucleus": "⁵¹V", "count": 1, "role": "the defect's own and the one with the most spin in HSE06", "place_Å": "0.00 0.00 0.00", "neighbours": "10 Si at 2.49 to 2.73 Å", "spin_on_each_atom": {"HSE06": 2.945, "DD-PBE0": 2.639, "r²SCAN": 2.714, "PBEsol": 2.213, "PBEsol on the mesh": 2.451}, "spin_in_its_sphere_in_HSE06": {"s": 0.025, "p": 0.029, "d": 2.652}, "isotropic_a_MHz": {"HSE06": -46.5, "DD-PBE0": -40.2, "PBEsol": -35.7, "PBEsol on the mesh": -38.6}, "core's_part_of_a_in_HSE06_MHz": -140, "axial_b_MHz": {"HSE06": 0.0, "DD-PBE0": 0.0, "r²SCAN": 0.0, "PBEsol": 0.0, "PBEsol on the mesh": 0.0}, "principal_values_in_HSE06_MHz": [-46.5, -46.5, -46.5], "quadrupole_coupling_eQVzz/h_MHz": {"HSE06": 0.0, "DD-PBE0": 0.0, "r²SCAN": 0.0, "PBEsol": 0.0, "PBEsol on the mesh": 0.0}}, {"nucleus": "²⁹Si", "count": 6, "caution": "Some of these results are doubtful; see the notes after them.", "place_Å": "-2.72 0.00 0.00", "from_the_nearest_atom_with_the_most_spin_Å": 2.72, "neighbours": "4 Si at 2.35 to 2.40 Å and 1 V at 2.72 Å", "spin_on_each_atom": {"HSE06": 0.087, "DD-PBE0": 0.095, "r²SCAN": 0.092, "PBEsol": 0.1, "PBEsol on the mesh": 0.099}, "spin_in_its_sphere_in_HSE06": {"s": -0.004, "p": 0.009, "d": 0.008}, "isotropic_a_MHz": {"HSE06": 6.79, "DD-PBE0": 4.5, "r²SCAN": 5.07, "PBEsol": 1.37, "PBEsol on the mesh": 3.4}, "axial_b_MHz": {"HSE06": -1.53, "DD-PBE0": -1.63, "r²SCAN": -1.69, "PBEsol": -1.68, "PBEsol on the mesh": -1.58}, "principal_values_in_HSE06_MHz": [8.7, 7.94, 3.74], "axis_of_b_in_HSE06": "0.00 0.71 0.71", "notes_on_the_results": {"caution": ["Between the one k-point and the mesh, PBEsol differs by over a third in this shell's largest hyperfine coupling, so every method is rough there."]}}, {"nucleus": "²⁹Si", "count": 4, "place_Å": "-1.44 -1.44 -1.43", "from_the_nearest_atom_with_the_most_spin_Å": 2.49, "neighbours": "4 Si at 2.31 to 2.41 Å and 1 V at 2.49 Å", "spin_on_each_atom": {"HSE06": 0.166, "DD-PBE0": 0.167, "r²SCAN": 0.165, "PBEsol": 0.163, "PBEsol on the mesh": 0.167}, "spin_in_its_sphere_in_HSE06": {"s": -0.003, "p": 0.031, "d": 0.013}, "isotropic_a_MHz": {"HSE06": 6.43, "DD-PBE0": 4.83, "r²SCAN": 5.4, "PBEsol": 1.84, "PBEsol on the mesh": 2.56}, "axial_b_MHz": {"HSE06": 0.95, "DD-PBE0": 1.06, "r²SCAN": 1.01, "PBEsol": 1.1, "PBEsol on the mesh": 1.02}, "principal_values_in_HSE06_MHz": [8.34, 5.48, 5.48], "axis_of_b_in_HSE06": "0.58 0.58 0.58"}, {"nucleus": "²⁹Si", "count": 12, "place_Å": "-1.36 4.08 -1.36", "from_the_nearest_atom_with_the_most_spin_Å": 4.51, "neighbours": "4 Si at 2.35 to 2.36 Å", "spin_on_each_atom": {"HSE06": 0.011, "DD-PBE0": 0.013, "r²SCAN": 0.011, "PBEsol": 0.017, "PBEsol on the mesh": 0.016}, "spin_in_its_sphere_in_HSE06": {"s": 0.002, "p": -0.002, "d": 0.002}, "isotropic_a_MHz": {"HSE06": -4.16, "DD-PBE0": -4.5, "r²SCAN": -4.57, "PBEsol": -4.69, "PBEsol on the mesh": -4.58}, "axial_b_MHz": {"HSE06": -0.07, "DD-PBE0": -0.07, "r²SCAN": -0.07, "PBEsol": -0.06, "PBEsol on the mesh": -0.08}, "principal_values_in_HSE06_MHz": [-4.31, -4.09, -4.09], "axis_of_b_in_HSE06": "-0.09 0.99 -0.09"}, {"nucleus": "²⁹Si", "count": 12, "place_Å": "-1.36 4.10 4.10", "from_the_nearest_atom_with_the_most_spin_Å": 5.95, "neighbours": "4 Si at 2.35 to 2.36 Å", "spin_on_each_atom": {"HSE06": 0.013, "DD-PBE0": 0.015, "r²SCAN": 0.015, "PBEsol": 0.019, "PBEsol on the mesh": 0.015}, "spin_in_its_sphere_in_HSE06": {"s": 0.002, "p": 0.002}, "isotropic_a_MHz": {"HSE06": -3.82, "DD-PBE0": -4.02, "r²SCAN": -4.27, "PBEsol": -4.24, "PBEsol on the mesh": -4.22}, "axial_b_MHz": {"HSE06": -0.15, "DD-PBE0": -0.15, "r²SCAN": -0.17, "PBEsol": -0.17, "PBEsol on the mesh": -0.15}, "principal_values_in_HSE06_MHz": [-4.11, -3.68, -3.66], "axis_of_b_in_HSE06": "0.67 0.53 0.53"}, {"nucleus": "²⁹Si", "count": 4, "place_Å": "-2.77 -2.77 -2.77", "from_the_nearest_atom_with_the_most_spin_Å": 4.8, "neighbours": "4 Si at 2.31 to 2.35 Å", "spin_on_each_atom": {"HSE06": 0.018, "DD-PBE0": 0.024, "r²SCAN": 0.017, "PBEsol": 0.031, "PBEsol on the mesh": 0.03}, "spin_in_its_sphere_in_HSE06": {"s": 0.001, "p": -0.006, "d": 0.005}, "isotropic_a_MHz": {"HSE06": -2.8, "DD-PBE0": -3.35, "r²SCAN": -3.01, "PBEsol": -3.48, "PBEsol on the mesh": -4.25}, "axial_b_MHz": {"HSE06": 0.01, "DD-PBE0": -0.13, "r²SCAN": -0.01, "PBEsol": -0.29, "PBEsol on the mesh": -0.21}, "principal_values_in_HSE06_MHz": [-2.8, -2.8, -2.78]}, {"nucleus": "²⁹Si", "count": 24, "place_Å": "5.45 -2.72 0.00", "from_the_nearest_atom_with_the_most_spin_Å": 6.09, "neighbours": "4 Si at 2.36 Å", "spin_on_each_atom": {"HSE06": 0.008, "DD-PBE0": 0.01, "r²SCAN": 0.01, "PBEsol": 0.013, "PBEsol on the mesh": 0.01}, "spin_in_its_sphere_in_HSE06": {"s": 0.001, "p": 0.002}, "isotropic_a_MHz": {"HSE06": -2.08, "DD-PBE0": -2.53, "r²SCAN": -2.54, "PBEsol": -3.27, "PBEsol on the mesh": -2.41}, "axial_b_MHz": {"HSE06": -0.14, "DD-PBE0": -0.15, "r²SCAN": -0.16, "PBEsol": -0.16, "PBEsol on the mesh": -0.17}, "principal_values_in_HSE06_MHz": [-2.36, -2.0, -1.89], "axis_of_b_in_HSE06": "0.72 -0.53 0.45"}, {"nucleus": "²⁹Si", "count": 12, "place_Å": "-2.72 5.46 5.45", "from_the_nearest_atom_with_the_most_spin_Å": 8.18, "neighbours": "4 Si at 2.35 to 2.36 Å", "spin_on_each_atom": {"HSE06": 0.006, "DD-PBE0": 0.007, "r²SCAN": 0.007, "PBEsol": 0.01, "PBEsol on the mesh": 0.009}, "spin_in_its_sphere_in_HSE06": {"s": 0.001, "p": 0.001}, "isotropic_a_MHz": {"HSE06": -1.23, "DD-PBE0": -1.39, "r²SCAN": -1.35, "PBEsol": -1.72, "PBEsol on the mesh": -1.83}, "axial_b_MHz": {"HSE06": -0.08, "DD-PBE0": -0.1, "r²SCAN": -0.1, "PBEsol": -0.13, "PBEsol on the mesh": -0.12}, "principal_values_in_HSE06_MHz": [-1.4, -1.16, -1.14], "axis_of_b_in_HSE06": "0.71 -0.50 -0.50"}], "agreement_between_methods": {"about": "Each is against HSE06. The overlap is 1 − Σ|s − s′|/Σ(|s| + |s′|) over all atoms, and is 1 where their spins are the same. The counts and the mean are over the shells above that have a principal value of 5 MHz or more in HSE06, and the mean is of the changes' sizes, in the principal value whose axis lies nearest to that of HSE06's largest.", "DD-PBE0": {"overlap_of_the_atoms'_spins": 0.94, "shells_with_the_same_sign_of_a": "3 of 3", "same_strongest_shell": true, "mean_change_in_the_largest_principal_value_percent": 19}, "r²SCAN": {"overlap_of_the_atoms'_spins": 0.95, "shells_with_the_same_sign_of_a": "3 of 3", "same_strongest_shell": true, "mean_change_in_the_largest_principal_value_percent": 37}, "PBEsol": {"overlap_of_the_atoms'_spins": 0.85, "shells_with_the_same_sign_of_a": "3 of 3", "same_strongest_shell": true, "mean_change_in_the_largest_principal_value_percent": 45}}, "host_crystal": {"space_group": "Fd-3m", "primitive_cell_Å": ["0.0000 2.7221 -2.7221", "-2.7221 -2.7221 0.0000", "0.0000 2.7221 2.7221"], "supercell_matrix": [[-3, -6, -3], [-3, 0, 3], [-3, 0, -3]], "nearest_image_Å": 16.3}, "run_times": ["a rough start in PBEsol or PBEsol+U, an HSE06 relaxation, and the couplings in HSE06 and then in the three other methods, and in PBEsol on a mesh, in VASP (217 atoms): 10,765 s on 32 vCPUs (AMD EPYC).", "a rough start in PBEsol or PBEsol+U and an HSE06 relaxation of the other state, in VASP (217 atoms): 8,532 s on 32 vCPUs (AMD EPYC)."]}